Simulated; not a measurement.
{"formula": "CsInTe2", "space_group": "C2/c", "property": "the gap and the moments in a hybrid functional", "method": {"name": "a hybrid functional, starting from the crystal as relaxed in r²SCAN+rVV10", "program": "dft", "settings": {"hybrid": "r2SCANh"}, "run_in": "r²SCANh", "as_run": ["The DFT code calculated the crystal as relaxed in r²SCAN+rVV10, with no atom moved, in r²SCANh, which has 10% exact exchange at every range, with the rest of exchange and correlation from r²SCAN."], "in_general": "Bands and any moments are made self-consistent in the hybrid from the ground state's magnetic order, with atoms held and without spin–orbit coupling. The less a crystal screens, the more exact exchange it needs. In our tests against 125 nonmagnetic solids' measured gaps, HSE06 was mostly nearer where PBE0 gave under 5 eV, which averaged 0.5 too wide. PBE0 was nearer above. Beyond 6.5 eV both fell short. The DFT code gives the levels and the moments, and our own scripts find the band edges among them.", "caveats": ["Spin–orbit coupling, which is left out, may narrow this gap. In our tests on 257 tellurides, pooled over methods from PBE and r²SCAN to hybrids and G₀W₀, it took 0.2 eV off the gap in the median, and up to 0.6."]}, "notes": ["The DFT code calculated the crystal as relaxed in r²SCAN+rVV10, with no atom moved, in r²SCANh, which has 10% exact exchange at every range, with the rest of exchange and correlation from r²SCAN."], "structure": {"cell": {"a": 12.387, "b": 12.387, "c": 18.161, "beta": 99.83}, "sites": [["Cs", "8f", 0.0354, 0.1874, 0.3966], ["Cs", "8f", 0.2158, 0.4368, 0.1125], ["In", "8f", 0.1028, 0.1871, 0.6647], ["In", "8f", 0.1463, 0.4368, 0.8334], ["Te", "4e", 0, 0.4209, 0.25], ["Te", "4e", 0, 0.9542, 0.25], ["Te", "8f", 0.0471, 0.3127, 0.9314], ["Te", "8f", 0.2042, 0.0606, 0.5679], ["Te", "8f", 0.2337, 0.188, 0.2513]], "relaxed_in": "r²SCAN+rVV10", "starting_structure": "a measured one from the Crystallography Open Database"}, "values": {"band_gap_by_r²SCANh_in_eV": 2.45}, "notes_on_the_results": {"notes": ["Band gap (r²SCANh): 2.45 eV, direct, at Γ. Spin–orbit coupling, which is left out, may narrow this gap. In our tests on 257 tellurides, pooled over methods from PBE and r²SCAN to hybrids and G₀W₀, it took 0.2 eV off the gap in the median, and up to 0.6. r²SCAN+rVV10's own gap is 1.91 eV, and direct."]}, "run_times": {"this_calculation": ["r²SCANh single point with band energies (32 atoms, 4 k-points, bands at 3 k-points): 85 s on 32 vCPUs (Intel Xeon)."]}}